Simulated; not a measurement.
{"formula": "LaP7", "space_group": "P2_1/c", "property": "Seebeck coefficient against doping and temperature", "of": {"carriers": "holes"}, "method": {"name": "Boltzmann equation at a constant relaxation time, on r²SCAN's bands with spin–orbit coupling", "program": "The DFT code and BoltzTraP2 26.3.1", "known_error": "In our only tests with gaps over 1 eV in r²SCAN, on three oxides and TiCoSb, whose gaps reach 2.2 eV, it fell short of all 14 measured coefficients, typically by a third. Our checks add no k-points between the lines that a note describes, so a value can occasionally be off by several times what they show, above all where many bands cross near an edge, as in a supercell."}, "notes": ["Each mass is that of one parabolic band with as many holes and the same conductivity or Seebeck coefficient. Those are of the holes alone, and count the undoped crystal's own among them.", "The values without an axis are for grains of all orientations side by side. In so low a symmetry the axes are the conductivity's principal ones, which are found anew at each doping and temperature.", "While one sign of carrier conducts, the coefficient depends on how the relaxation time changes with energy, and not on its length. The second set of values has scattering in proportion to the density of states, which in doped crystals missed measurements by more, nearly always falling short, and sometimes had the wrong sign.", "The highest power factor is sought among the dopings of 10¹⁷ to 10²¹ per cm³ that give the coefficient the carriers' own sign, and leave the Fermi level within 0.5 eV of the gap.", "Doping only moves the Fermi level in the static crystal's bands, which is crude at 10²¹ per cm³. Phonon drag and polarons are left out, and whether the crystal can be so doped or so heated isn't calculated."], "caution": "Some of these results are doubtful; see the notes after them.", "values": {"net_doping_per_cm3": [1e+18, 1e+19, 1e+20, 1e+21], "seebeck_coefficient_microvolt_per_K": {"300 K": [650, 452, 260, 88], "600 K": [723, 526, 328, 134], "900 K": [142, 543, 362, 165]}, "seebeck_coefficient_with_scattering_by_density_of_states_microvolt_per_K": {"300 K": [573, 376, 189, 50], "600 K": [680, 484, 289, 118], "900 K": [-274, 489, 345, 163]}, "seebeck_coefficient_by_axis_microvolt_per_K": {"best conducting": {"300 K": [653, 455, 260, 74], "600 K": [706, 508, 310, 107], "900 K": [-117, 521, 336, 135]}, "second": {"300 K": [644, 447, 254, 82], "600 K": [720, 523, 326, 134], "900 K": [439, 536, 365, 169]}, "third": {"300 K": [null, null, null, null], "600 K": [null, null, null, null], "900 K": [359, null, null, 200]}}, "conductivity_over_relaxation_time_1e18_per_ohm_m_s": {"300 K": [0.019, 0.19, 1.8, 14], "600 K": [0.013, 0.13, 1.3, 10], "900 K": [0.022, 0.1, 0.97, 8.5]}, "conductivity_over_relaxation_time_by_axis_1e18_per_ohm_m_s": {"best conducting": {"300 K": [0.028, 0.28, 2.7, 21], "600 K": [0.018, 0.18, 1.8, 14], "900 K": [0.033, 0.13, 1.2, 10]}, "second": {"300 K": [0.019, 0.18, 1.8, 13], "600 K": [0.012, 0.12, 1.2, 9.7], "900 K": [0.019, 0.097, 0.93, 8.1]}, "third": {"300 K": [null, null, null, null], "600 K": [null, null, null, null], "900 K": [0.014, null, null, 7.4]}}, "undoped_seebeck_coefficient_microvolt_per_K": {"600 K": -355, "900 K": -296}, "undoped_seebeck_coefficient_with_scattering_by_density_of_states_microvolt_per_K": {"600 K": -743, "900 K": -524}, "undoped_seebeck_coefficient_by_axis_microvolt_per_K": {"best conducting": {"600 K": -624, "900 K": -475}, "second": {"600 K": 275, "900 K": 86}, "third": {"600 K": null, "900 K": null}}, "undoped_conductivity_over_relaxation_time_1e18_per_ohm_m_s": {"600 K": 0.0005, "900 K": 0.024}, "undoped_conductivity_over_relaxation_time_by_axis_1e18_per_ohm_m_s": {"best conducting": {"600 K": 0.00096, "900 K": 0.044}, "second": {"600 K": 0.00032, "900 K": 0.014}, "third": {"600 K": 0.00023, "900 K": 0.012}}, "undoped_carriers_of_each_sign_per_cm3": {"600 K": 1.2e+16, "900 K": 6.6e+17}, "fermi_level_below_the_valence_band_top_eV": {"300 K": [-0.13, -0.07, -0.01, 0.08], "600 K": [-0.33, -0.21, -0.09, 0.06], "900 K": [-0.52, -0.36, -0.18, 0.02]}, "conductivity_mass_in_electron_masses": {"300 K": [1.5, 1.5, 1.6, 2.0], "600 K": [2.2, 2.2, 2.2, 2.7], "900 K": [2.8, 2.9, 2.9, 3.3]}, "seebeck_mass_in_electron_masses": {"300 K": [3.4, 3.4, 3.4, 3.1], "600 K": [3.0, 3.0, 3.0, 2.6], "900 K": [2.6, 2.6, 2.6, 2.3]}, "highest_power_factor_over_relaxation_time_1e10_W_per_m_K2_s": {"300 K": 15, "600 K": 21, "900 K": 24}, "doping_at_that_power_factor_per_cm3": {"300 K": 3e+20, "600 K": 5e+20, "900 K": 7e+20}, "seebeck_coefficient_at_that_power_factor_microvolt_per_K": {"300 K": 165, "600 K": 188, "900 K": 191}, "gap_of_these_bands_eV": 1.05}, "structure": {"cell": {"a": 7.047, "b": 11.763, "c": 10.342, "beta": 129.55}, "sites": [["La", "4e", 0.1136, 0.1511, 0.2159], ["P", "4e", 0.1629, 0.0113, 0.5089], ["P", "4e", 0.2682, 0.6002, 0.6802], ["P", "4e", 0.2874, 0.7195, 0.2493], ["P", "4e", 0.2966, 0.6613, 0.0493], ["P", "4e", 0.3146, 0.0353, 0.9094], ["P", "4e", 0.3163, 0.189, 0.0286], ["P", "4e", 0.3621, 0.1136, 0.7375]], "relaxed_in": "r²SCAN", "starting_structure": "a calculated one from the Materials Project"}, "ground_state": {"method": "r²SCAN", "program": "dft", "energy_above_hull_meV_per_atom": 0, "magnetic_order": "none"}, "notes_on_the_results": {"notes": ["The undoped crystal's own electrons and holes change the coefficient by 10 μV/K or more up to 10¹⁹ per cm³ at 900 K, and the second set's often at heavier doping and lower temperature too. Those values hang on the gap, and on giving electrons and holes the same relaxation time. r²SCAN usually makes a gap too narrow. HSE06 gives these bands a gap of 1.43 eV.", "The bands have a gap of 1.05 eV, against a gap of 1.05 eV without spin–orbit coupling. r²SCAN puts empty f bands too low and filled ones too high, so these results would be unreliable if the narrow f bands of La lay near a band edge, which this calculation doesn't tell.", "Within 0.3 eV of their top, the valence bands have maxima at a point near k = (0.23, 0.36, 0.18) (2 valleys), at a point near k = (0.22, 0.5, 0.18) (2 valleys, 0.02 eV lower) and at Γ (one valley, 0.05 eV lower). Here k is in the reciprocal axes of the conventional cell. Valleys with a barrier of under 15 meV between them count as one. Where two bands cross, the interpolation can make the crossing look like a valley.", "The sums count the calculated bands' states within 1.2 eV of the band edges, with BoltzTraP2's limit on the Fermi function's argument (fd._FD_XMAX) set to 60. For the second set, our script finds the mean squared velocity at each energy in bins of 0.005 meV, on up to eight randomly shifted k-meshes.", "BoltzTraP2 interpolated the bands from 496 k-points that symmetry leaves distinct, and misses further points near the edges by about 2 meV. The crystal's lattice planes lie up to 11.8 Å apart, so each k-point near a band edge was put on a line of 12 across the zone, at right angles to those planes. As a check, the sums were repeated with lines of half as many, and with a Fourier series that is smoother from one line to the next, each time with other random shifts. That changes the given tables of Seebeck coefficients and conductivities by 5% or less, with a coefficient's size taken as at least 86 μV/K and at most 500. Any that it changes by over 5%, or doesn't give, is null, as is an axis's coefficient wherever its conductivity is. So is any mass or power factor that rests on one, or itself changes by over 10%, or whose best doping isn't settled.", "The undoped values hang on the gap, and the coefficient above all on the assumption that electrons and holes have the same relaxation time. At 600 K they hold only for a perfect crystal, since a real one's defects can outnumber so few carriers. At 300 K so few carriers cross the gap that they aren't given.", "The remaining notes are on the crystal's structure and ground state.", "At its size, the gap in r²SCAN is typically 20 to 40% too narrow, by our tests, and can be under half the real one."]}, "run_times": {"this_property": ["r²SCAN+SOC single point with band energies, 3 runs (32 atoms, 18 k-points): from 50 s (bands at 26 k-points) to 3.8 min (bands at 176 k-points) on 16 vCPUs (AMD EPYC), summing to 7.5 min.", "r²SCAN+SOC single point with band energies, 2 runs (32 atoms, 18 k-points, bands at 104 k-points): 5.6 to 7.5 min each on 16 vCPUs (Intel Xeon).", "BoltzTraP2, band interpolation and Boltzmann transport, 3 runs (32 atoms, 22 bands): from 17 s (496 irreducible k-points) to 24 s (342 irreducible k-points) on 4 vCPUs (Intel Xeon), summing to 59 s.", "BoltzTraP2, band interpolation and search for valleys (32 atoms, 22 bands, 294 irreducible k-points): 2 s on 4 vCPUs (AMD EPYC).", "Together these used 5.6 vCPU-hours."]}}